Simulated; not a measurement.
{"formula": "BaPd2GaSn", "space_group": "P4/nmm", "property": "orbital make-up of the electronic states", "method": {"name": "r²SCAN, with Löwdin's projections of the states", "program": "our DFT code", "known_error": "In our tests on 61 crystals, our DFT code and VASP agreed within 0.05 eV on a centre and 1 point on a share nine times in ten, but another choice of orbitals often changes a share by 10 to 60% of itself, and typically moves a centre by 0.1 eV, or by 0.3 for an early metal's d and 0.7 for a metal's p."}, "notes": ["Our DFT code projects the states on free atoms' orbitals, made orthogonal by Löwdin's method, and our own script averages over energy, so counts and shares are approximate.", "A shell's centre is the mean energy of the middle 80% of its filled states, over all its element's atoms, and its marks are the means around their 10% and 90% points. Its count includes its share of the bonds, so a formally empty shell has one too.", "Energies are from the Fermi level, and states are counted down to −12 eV, or −17 for Ba 5p, Ga 4s, Ga 4p, Sn 5s and Sn 5p. A shell may have gaps between its marks, so its centre is a mean and needn't be a level. Weight in a distant band can pull a mark far out, and the centre too.", "Densities of states are of both spins, and are converged to about 5%, except beside narrow peaks and in dips. Those at the Fermi level are averaged over about 0.1 eV, so beside a steep edge they take in its tail.", "The rest of the states lies in shells that aren't named, such as most elements' outer s, or in no orbital, as between the atoms. Most metals' empty p shells aren't projected on, so their neighbours' counts and shares take in part of that weight.", "The empty d shell of Ba is projected on for the shares, and not for the counts.", "The d shell of Ba is wide enough to take in part of the neighbours' states, so its weight at the Fermi level can be too high.", "These states are calculated without spin–orbit coupling, which would split Ba 5p and Sn 5p."], "values": {"filled_shells": {"Ba 5p": {"electrons_per_atom": 5.9, "centre_eV": -13.37, "lower_mark_eV": -13.5, "upper_mark_eV": -12.3}, "Pd 4d": {"electrons_per_atom": 9.4, "centre_eV": -3.09, "lower_mark_eV": -4.2, "upper_mark_eV": -2.0}, "Ga 4s": {"electrons_per_atom": 1.4, "centre_eV": -6.26, "lower_mark_eV": -7.4, "upper_mark_eV": -1.5}, "Ga 4p": {"electrons_per_atom": 2.2, "centre_eV": -2.4, "lower_mark_eV": -5.6, "upper_mark_eV": -0.3}, "Sn 5s": {"electrons_per_atom": 1.5, "centre_eV": -7.2, "lower_mark_eV": -9.4, "upper_mark_eV": -1.7}, "Sn 5p": {"electrons_per_atom": 2.8, "centre_eV": -2.77, "lower_mark_eV": -6.7, "upper_mark_eV": -0.4}}, "states_at_the_fermi_level_per_eV_per_atom": 0.4, "mean_states_per_eV_per_atom_in_ranges_from_the_fermi_level": {"−1.5 to 0 eV": 0.5, "−0.3 to 0 eV": 0.5, "0 to 0.3 eV": 0.41, "0 to 1.5 eV": 0.46}, "shares_at_the_fermi_level_percent": {"Sn 5p": 25, "Ga 4p": 23, "Pd 4d": 19, "Ba 5d": 19, "Ga 4s": 3, "Sn 5s": 3, "the rest": 8}, "states_at_the_fermi_level_per_eV_per_atom_of_its_element": {"Ba 5d": 0.37, "Pd 4d": 0.19, "Ga 4s": 0.063, "Ga 4p": 0.45, "Sn 5s": 0.053, "Sn 5p": 0.5}}, "structure": {"origin_choice": 2, "cell": {"a": 4.641, "c": 10.549}, "sites": [["Ba", "2c", 0.25, 0.25, 0.235], ["Pd", "2a", 0.75, 0.25, 0], ["Pd", "2c", 0.25, 0.25, 0.6421], ["Ga", "2c", 0.25, 0.25, 0.8905], ["Sn", "2b", 0.75, 0.25, 0.5]], "relaxed_in": "r²SCAN", "starting_structure": "a calculated one from the Open Quantum Materials Database"}, "ground_state": {"method": "r²SCAN", "program": "our DFT code", "energy_above_hull_meV_per_atom": 46, "magnetic_order": "none"}, "notes_on_the_results": {"notes": ["Within 1.5 eV of the Fermi level the density of states, per eV and atom and averaged over about 0.1 eV, is highest (0.64) at −0.70 eV. Within 1.5 eV of the Fermi level it is lowest (0.32) at the lower end of that range."]}, "run_times": {"this_property": ["Our DFT code, r²SCAN single point with density of states, 2 runs (10 atoms, 256 k-points, 1,372-point k-mesh for the density of states): 23 to 24 s each on 16 vCPUs (AMD EPYC).", "Of these, the runs added for the analysis of the shells (methods run: r²SCAN) used 6.4 vCPU-minutes.", "Of these, the runs added for the analysis of the Fermi level (methods run: r²SCAN) used 6.1 vCPU-minutes.", "A calculation may also rest on runs that weren't added for it."]}}